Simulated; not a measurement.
{"formula": "LuBiO4", "space_group": "P2/c", "property": "infrared spectrum", "method": {"name": "r²SCAN, from the harmonic vibrations at Γ and the Born charges", "program": "dft", "known_error": "In our tests of r²SCAN on 200 measured infrared and Raman lines of 41 crystals, half of the frequencies were within 1.6% and nine in ten within 7%, soft ones worst, but no intensity was compared with a measurement."}, "notes": ["By symmetry, the optical modes are 8Ag + 10Bg, seen in Raman spectra alone; and 7Au + 8Bu, seen in infrared spectra alone.", "Only a few kinds of bond are examined in naming a mode's motion, so it may also stretch others.", "The lines are at their harmonic, transverse frequencies. Stability away from Γ wasn't calculated. Intensities are areas, averaged over directions and for a mole of the formula as it's written. A relative one has the largest as 100, and is null where symmetry forbids the line. Brackets give the direction of the field that is absorbed. Only the main shares of the kinetic energy are given.", "The values leave out spin–orbit coupling."], "caution": "Some of these results are doubtful; see the notes after them.", "values": {"infrared_active_lines": 15, "strongest_line_cm-1": 365, "its_intensity_km_per_mol": 726, "total_intensity_km_per_mol": 4393, "highest_polar_longitudinal_frequency_cm-1": 628, "lines": [{"frequency_cm-1": 51, "symmetry": "Bu (⊥ b)", "relative_intensity": 34, "raman_active": false, "kinetic_energy": "O 50%, Bi 35%, Lu 16%"}, {"frequency_cm-1": 74, "symmetry": "Au (∥ b)", "relative_intensity": 26, "raman_active": false, "kinetic_energy": "O 40%, Bi 38%, Lu 21%"}, {"frequency_cm-1": 81, "symmetry": "Ag", "relative_intensity": null, "raman_active": true, "kinetic_energy": "Bi 62%, Lu 28%"}, {"frequency_cm-1": 88, "symmetry": "Bg", "relative_intensity": null, "raman_active": true, "kinetic_energy": "Bi 61%, Lu 32%"}, {"frequency_cm-1": 118, "symmetry": "Bg", "relative_intensity": null, "raman_active": true, "kinetic_energy": "Lu 99%"}, {"frequency_cm-1": 133, "symmetry": "Bg", "relative_intensity": null, "raman_active": true, "kinetic_energy": "Bi 96%"}, {"frequency_cm-1": 152, "symmetry": "Bu (⊥ b)", "relative_intensity": 37, "raman_active": false, "kinetic_energy": "O 56%, Lu 31%"}, {"frequency_cm-1": 157, "symmetry": "Ag", "relative_intensity": null, "raman_active": true, "kinetic_energy": "Lu 66%, O 21%"}, {"frequency_cm-1": 161, "symmetry": "Bg", "relative_intensity": null, "raman_active": true, "kinetic_energy": "Lu 63%, Bi 19%, O 18%"}, {"frequency_cm-1": 167, "symmetry": "Au (∥ b)", "relative_intensity": 46, "raman_active": false, "kinetic_energy": "O 55%, Lu 37%"}, {"frequency_cm-1": 175, "symmetry": "Bu (⊥ b)", "relative_intensity": 82, "raman_active": false, "kinetic_energy": "O 76%, Lu 22%"}, {"frequency_cm-1": 195, "symmetry": "Bu (⊥ b)", "relative_intensity": 11, "raman_active": false, "kinetic_energy": "Lu 51%, Bi 38%"}, {"frequency_cm-1": 226, "symmetry": "Ag", "relative_intensity": null, "raman_active": true, "kinetic_energy": "O 91%"}, {"frequency_cm-1": 264, "symmetry": "Au (∥ b)", "relative_intensity": 0, "raman_active": false, "kinetic_energy": "O 100%"}, {"frequency_cm-1": 271, "symmetry": "Bu (⊥ b)", "relative_intensity": 0, "raman_active": false, "kinetic_energy": "O 99%"}, {"frequency_cm-1": 288, "symmetry": "Bg", "relative_intensity": null, "raman_active": true, "kinetic_energy": "O 79%, Bi 16%"}, {"frequency_cm-1": 293, "symmetry": "Ag", "relative_intensity": null, "raman_active": true, "kinetic_energy": "O 83%"}, {"frequency_cm-1": 340, "symmetry": "Ag", "relative_intensity": null, "raman_active": true, "kinetic_energy": "O 100%"}, {"frequency_cm-1": 365, "symmetry": "Au (∥ b)", "relative_intensity": 100, "raman_active": false, "kinetic_energy": "O 93%"}, {"frequency_cm-1": 368, "symmetry": "Bg", "relative_intensity": null, "raman_active": true, "kinetic_energy": "O 99%"}, {"frequency_cm-1": 374, "symmetry": "Bu (⊥ b)", "relative_intensity": 97, "raman_active": false, "kinetic_energy": "O 94%"}, {"frequency_cm-1": 402, "symmetry": "Bg", "relative_intensity": null, "raman_active": true, "kinetic_energy": "O 99%"}, {"frequency_cm-1": 424, "symmetry": "Ag", "relative_intensity": null, "raman_active": true, "kinetic_energy": "O 99%"}, {"frequency_cm-1": 447, "symmetry": "Bg", "relative_intensity": null, "raman_active": true, "kinetic_energy": "O 99%"}, {"frequency_cm-1": 532, "symmetry": "Au (∥ b)", "relative_intensity": 0, "raman_active": false, "kinetic_energy": "O 100%"}, {"frequency_cm-1": 532, "symmetry": "Bu (⊥ b)", "relative_intensity": 99, "raman_active": false, "kinetic_energy": "O 89%", "motion": "stretches Bi–O"}, {"frequency_cm-1": 576, "symmetry": "Au (∥ b)", "relative_intensity": 29, "raman_active": false, "kinetic_energy": "O 97%", "motion": "stretches Bi–O"}, {"frequency_cm-1": 580, "symmetry": "Bu (⊥ b)", "relative_intensity": 39, "raman_active": false, "kinetic_energy": "O 97%", "motion": "stretches Bi–O"}, {"frequency_cm-1": 600, "symmetry": "Ag", "relative_intensity": null, "raman_active": true, "kinetic_energy": "O 99%", "motion": "stretches Bi–O"}, {"frequency_cm-1": 608, "symmetry": "Au (∥ b)", "relative_intensity": 3, "raman_active": false, "kinetic_energy": "O 100%", "motion": "stretches Bi–O"}, {"frequency_cm-1": 617, "symmetry": "Bg", "relative_intensity": null, "raman_active": true, "kinetic_energy": "O 96%", "motion": "stretches Bi–O"}, {"frequency_cm-1": 626, "symmetry": "Ag", "relative_intensity": null, "raman_active": true, "kinetic_energy": "O 97%", "motion": "stretches Bi–O"}, {"frequency_cm-1": 653, "symmetry": "Bg", "relative_intensity": null, "raman_active": true, "kinetic_energy": "O 97%", "motion": "stretches Bi–O"}]}, "structure": {"cell": {"a": 5.184, "b": 5.415, "c": 5.404, "beta": 92.38}, "sites": [["Lu", "2e", 0, 0.2413, 0.25], ["Bi", "2f", 0.5, 0.7318, 0.25], ["O", "4g", 0.2424, 0.0502, 0.5575], ["O", "4g", 0.2463, 0.4542, -0.0341]], "relaxed_in": "r²SCAN", "starting_structure": "a calculated one, made by putting other elements into a structure from the Materials Project or the Crystallography Open Database and relaxing it with the learned potential PET-OMat"}, "ground_state": {"method": "r²SCAN", "program": "dft", "energy_above_hull_meV_per_atom": 0, "magnetic_order": "none"}, "notes_on_the_results": {"notes": ["The second strongest line, at 532 cm⁻¹, is 99% as strong as the strongest, so a small error could make them change places.", "The Born charges, as means over directions and each element's atoms, are 4.05 for Lu, 4.95 for Bi and −2.25 for O. A line's dipole needn't follow from the mean Born charges, since their principal values run from −2.62 to −1.78 for O.", "The remaining notes are on the crystal's structure and ground state.", "At its size, the gap in r²SCAN is typically 20 to 40% too narrow, by our tests, and can be under half the real one."]}, "run_times": {"this_property": ["r²SCAN DFPT Γ-point phonons, permittivity and Born charges with their ground state (12 atoms, 150 k-points, further k-points of its own for the field's response): 3.1 min on 16 vCPUs (Intel Xeon).", "r²SCAN DFPT Γ-point phonons with their ground state (12 atoms, 588 k-points): 7 s on one H100 GPU.", "Together these used 50 vCPU-minutes and 7 s of an H100."]}}